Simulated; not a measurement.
{"formula": "MgZrIn2", "space_group": "I4/mmm", "property": "Bader charges", "method": {"name": "r²SCAN, with Bader's analysis of an all-electron density by linearised augmented plane waves (LAPW), on the structure that was relaxed by PAW", "program": "The DFT code, after a first analysis in the DFT code", "known_error": "LAPW is used since a first analysis by PAW showed a very flat density between the atoms. There a small change of the density can create, remove or multiply the electrons outside the atoms, and the DFT code warns that even a small error or strain can change an atom's charge by over 1 e. We give no figure for LAPW's own error, and these values are for one functional, one volume and one k-mesh, and for its default basis. A larger basis can still change or remove a faint maximum."}, "notes": ["Sites are numbered by element in the order of the structure's list, and are given only where an element's atoms differ by 0.05 e or more.", "A Bader charge is not an oxidation state: in a salt it's usually smaller, and in an alloy it also counts how the atoms share the space.", "Our own script averages the atoms' charges, and gives any maximum of the density on a bond between two like atoms of a non-metal or metalloid to those atoms.", "Electrons between the atoms, as in an electride, count as an atom's unless the density has a maximum there."], "structure": {"cell": {"a": 4.276, "c": 19.291}, "sites": [["Mg", "4c", 0, 0.5, 0], ["Zr", "4e", 0, 0, 0.1236], ["In", "4d", 0, 0.5, 0.25], ["In", "4e", 0, 0, 0.3877]], "relaxed_in": "r²SCAN", "starting_structure": "a calculated one, made by putting other elements into a structure from the Materials Project or the Crystallography Open Database and relaxing it with the learned potential PET-OMat"}, "values": {"mean_charges_e": {"Mg": 1.3, "Zr": 0.87, "In": -1.09}, "charges_of_unlike_sites_e": {"In1": -0.35, "In2": -1.83}, "mean_basin_volumes_Å3": {"Mg": 8.1, "Zr": 20.4, "In": 29.8}}, "ground_state": {"method": "r²SCAN", "program": "dft", "energy_above_hull_meV_per_atom": 97, "magnetic_order": "none"}, "notes_on_the_results": {"notes": ["LAPW finds no maxima of the density that belong to no atom, but a small change of the density could create some.", "A run by PAW on the same build, with a cutoff of 700 eV, has no electrons outside the atoms, and the same charges within 0.01 e.", "The remaining notes are on the crystal's structure and ground state.", "The crystal lies 97 meV per atom above another structure of this formula, one from Alexandria in space group P4/mmm."]}, "run_times": {"this_property": ["r²SCAN single point with Bader charges (8 atoms, 512 k-points): 22 s on 4 vCPUs (AMD EPYC).", "r²SCAN all-electron LAPW single point with Bader charges (8 atoms, 512 k-points): 70 s on 4 vCPUs (Intel Xeon).", "r²SCAN single point with Bader charges (8 atoms, 512 k-points, 700 eV cutoff): 18 s on 4 vCPUs (Intel Xeon).", "Together these used 7.3 vCPU-minutes."]}}